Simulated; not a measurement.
{"property": "XPS core-level shifts at a defect", "host": "α-Al₂O₃", "formula": "Al2O3", "space_group": "R-3c", "defect": "C on a site of Al next to Ca on a site of Al", "symbol": "C_Al–Ca_Al(-2)", "charge": -2, "series": ["Core-level shifts of Ca in α-Al₂O₃", "Core-level shifts of C in α-Al₂O₃", "Core-level shifts of the host's atoms around a guest on a site of Al next to Ca on a site of Al in α-Al₂O₃"], "method": "Every value is calculated by DFT, and not measured, in the plane-wave PAW program VASP 6.6.1. The cell has 190 sites, on a lattice from r²SCAN in our DFT code, with one mean-value k-point, a cutoff of 410 eV and the PAW files Al_GW, C, Ca_sv and O. The start is the lowest state of this charge in an earlier search of many sites, shapes and spins, in r²SCAN and HSE06. Its relaxation is in the meta-GGA r²SCAN, as a closed shell. That state's bonds, charges and core levels are used to choose at most three atoms, within 5.5 Å of the defect. On that structure, r²SCAN, the screened hybrid HSE06 and the GGA PBEsol give each one's binding energy as the difference of two total energies (ΔSCF), without and with a whole core hole. Its electron leaves the cell, the valence electrons relax, and the atoms and the other core electrons are held. The hole has no spin, and there is no spin–orbit coupling. Such an energy holds a constant of the PAW file, so only its shift is given, from a reference in the same supercell. Our own code aligns each cell with the perfect one by its far atoms' core levels, and takes out the potential of a charged defect's images, as Kumagai and Oba's point charges (Phys. Rev. B 89, 195205) in the crystal's calculated static permittivity. Bader charges are from critic2, with the smooth valence density summed in the whole density's basins, so they can differ from all-electron ones. The warm-ups start from neutral atoms' density, which in a charged cell draws a harmless warning from VASP's mixer (BRMIX).", "definitions": "A positive shift is to a higher binding energy. It's that between two peaks of one sample, with one Fermi level, in the limit of few defects. A defect that moves the Fermi level also moves all the peaks together, which isn't counted. A charged defect's own potential is counted, with no screening by free carriers or by a nearby defect of the other sign. The initial-state part is from the Kohn–Sham core level in the ground state, and the screening part is the rest, which is negative where the electrons screen the hole better than at the reference. The final state is the one that an SCF with a closed shell reached, and there are no satellites, widths or intensities. Few atoms lie beside a dilute defect, so a shift doesn't show that its peak could be seen. A small v is a vacancy.", "lab_check": "This method missed its lab check, whose mark was a mean miss of 25%. On 36 shifts of a host's atom with one or two known bonds changed, r²SCAN's mean miss was 0.63 eV, or 56% of the measured shifts' mean size (59% in HSE06 and 52% in PBEsol). Of the 34 that were measured at 0.3 eV or more, it gave 33 the right sign and 1 almost no shift, but it gave the smaller shift of Si–H in silicon the wrong sign. All are lines of O, C, Si, Ge or As, so no metal's line was checked, and none was measured at a lone defect in a bulk crystal. They are of the same bond at a surface, at an interface or in a film, where its strain, screening and charge differ. Our shift was too large in 13 of the 14 where our defect was charged (mostly O–H), and too small in 15 of the 22 where it was neutral. On 6 shifts between two forms of a guest, mostly in heavily doped or implanted samples, r²SCAN's mean miss was 2.55 eV (89%), with every sign right. Most of that miss is from two shifts in SiO₂ between forms of opposite charge, which it made about 2.5 times too large.", "known_error": "In our tests in r²SCAN, a cell about twice as large moved 35 shifts at 16 charged defects by a mean 0.02 eV (1.5% of their mean size) and at most 0.08, and 12 shifts at 6 neutral ones by a mean 0.04 eV (6%) and at most 0.15, at a deep defect in silicon. A cutoff of 600 eV with harder PAW files for the light elements moved 20 shifts by a mean 0.01 eV (0.7%). Like atoms' core levels in the perfect cells differ by up to 0.04 eV, and mostly by under 0.01, so a shift of under 0.1 eV means little. Searching 61 defects again, with three times the random moves, found a lower state at 7 of their 183 stable charges (4%).", "lines": [{"line": "Ca 2p", "atom": "Ca1", "which": "the defect's own Ca", "neighbours_in_r²SCAN": "6 O at 2.07 to 2.36 Å and 1 C at 2.79 Å", "Bader_charge_in_r²SCAN_e": 1.51, "against": "the line of Ca_Al(-1) in the same crystal", "shift_eV": {"r²SCAN": 0.23, "HSE06": 0.24, "PBEsol": 0.18}, "agreement_between_methods": "The three methods agree on the sign. They span 0.06 eV, or 28% of their mean size.", "parts_in_r²SCAN_eV": {"initial_state": 0.29, "screening": -0.06}, "alignment_and_images_included_in_r²SCAN_eV": -0.34, "reference_sites_in_r²SCAN": [{"neighbours": "6 O at 2.08 to 2.29 Å", "Bader_charge_e": 1.49}]}, {"line": "C 1s", "atom": "C2", "which": "the defect's own C", "neighbours_in_r²SCAN": "2 O at 1.32 to 1.40 Å, 1 Al at 2.25 Å and 1 Ca at 2.79 Å", "Bader_charge_in_r²SCAN_e": 1.04, "against": "the line of C_Al(+1) in the same crystal", "note": "With the hole in the reference the lowest empty level lies only 0.16 eV in r²SCAN and 0.14 eV in PBEsol above the highest filled one, at this k-point. So some charge may have fallen towards that hole, or another final state may lie close by, and this shift is less sure.", "shift_eV": {"r²SCAN": -4.99, "HSE06": -4.9, "PBEsol": -4.67}, "agreement_between_methods": "The three methods agree on the sign. They span 0.32 eV, or 7% of their mean size.", "parts_in_r²SCAN_eV": {"initial_state": -4.76, "screening": -0.23}, "alignment_and_images_included_in_r²SCAN_eV": -0.97, "reference_sites_in_r²SCAN": [{"neighbours": "3 O at 1.30 Å", "Bader_charge_e": 2.31}]}, {"line": "O 1s", "atom": "O3", "which": "the O whose bonds the defect changes most, or one of several such, which is on or near a site of its own, 1.3 Å from the nearest part of the defect", "neighbours_in_r²SCAN": "1 C at 1.32 Å, 2 Al at 1.94 to 2.11 Å and 1 Ca at 2.14 Å", "Bader_charge_in_r²SCAN_e": -1.44, "against": "the line of O in the perfect crystal", "shift_eV": {"r²SCAN": 0.71, "HSE06": 0.81, "PBEsol": 0.68}, "agreement_between_methods": "The three methods agree on the sign. They span 0.13 eV, or 18% of their mean size.", "parts_in_r²SCAN_eV": {"initial_state": 0.85, "screening": -0.14}, "alignment_and_images_included_in_r²SCAN_eV": -0.68, "reference_sites_in_r²SCAN": [{"neighbours": "4 Al at 1.86 to 1.97 Å", "Bader_charge_e": -1.67}]}], "structure_in_r²SCAN": {"shape": "One Ca lies 0.35 Å from a 6-fold site of Al, with 6 O at 2.07 to 2.36 Å and 1 C at 2.79 Å. One C lies between the sites, with 2 O at 1.32 to 1.40 Å, 1 Al at 2.25 Å and 1 Ca at 2.79 Å. A 6-fold site of Al is empty, 2.98 Å from the Ca and 1.47 Å from the C. Those two atoms are 2.79 Å apart.", "largest_force_eV_per_Å": 0.03, "triplet_above_the_closed_shell_at_this_structure_and_k_point_eV": 2.2, "nearest_and_most_shifted_atoms": {"columns": "atom, x, y and z (Å from the defect's middle), Bader charge (e), and initial-state shift (eV; Al 2p, C 1s, Ca 2p and O 1s) from its own site in the perfect crystal, or for one of the defect's own atoms from its reference", "rows": ["Ca1 -0.124 1.808 -0.427 +1.51 +0.29", "C2 0.250 -0.955 -0.493 +1.04 -4.76", "O3 0.923 0.018 0.091 -1.44 +0.85", "O4 0.662 -2.210 -0.030 -1.45 +1.15", "O5 -1.924 -0.713 0.035 -1.56 -1.60", "O6 -2.117 1.775 0.125 -1.62 -1.67", "O7 -0.889 0.501 2.302 -1.65 -1.78", "O8 0.735 3.633 0.117 -1.62 -1.36", "O9 -0.893 -2.184 2.352 -1.64 -1.75", "O10 1.455 -0.873 2.401 -1.64 -1.89", "O11 1.714 -0.966 -2.181 -1.65 -0.36", "Al12 -0.135 -0.846 -2.704 +2.50 -0.44", "O13 -1.010 0.649 -2.211 -1.64 -1.47", "O14 1.424 1.829 -2.159 -1.64 -1.06", "O15 -0.854 3.237 -2.163 -1.64 -1.27", "Al16 -0.120 -0.846 3.362 +2.52 -1.30"]}, "references": {"C_Al(+1)": "One C lies 0.86 Å from a 6-fold site of Al, with 3 O at 1.30 Å.", "Ca_Al(-1)": "One Ca lies on a 6-fold site of Al, with 6 O at 2.08 to 2.29 Å."}, "primitive_cell_Å": ["-4.7596 0.0000 0.0000", "2.3798 -4.1219 0.0000", "-2.3798 1.3740 4.3321"], "supercell_matrix": [[-2, -3, -1], [0, 2, -1], [3, 0, -1]], "nearest_image_Å": 12.7}, "run_times": ["r²SCAN relaxation in VASP, with core levels and a triplet's single point, 3 runs (190 atoms): 694 to 769 s each on 16 vCPUs (AMD EPYC, Intel Xeon).", "r²SCAN relaxation of the perfect cell in VASP, with core levels and Bader charges (190 atoms): 284 s on 16 vCPUs (AMD EPYC).", "r²SCAN single point in VASP, and its Bader charges in critic2, 4 runs (190 atoms): 166 to 237 s each on 16 vCPUs (AMD EPYC, Intel Xeon).", "r²SCAN single points without a core hole and with each, in VASP, from a semilocal warm-up, 4 runs (190 atoms): 305 to 781 s each on 16 vCPUs (AMD EPYC).", "HSE06 single point without a core hole, in VASP, from a semilocal warm-up, 4 runs (190 atoms): 948 to 1,161 s each on 16 vCPUs (AMD EPYC).", "HSE06 single point with a core hole, in VASP, from a semilocal warm-up, 6 runs (190 atoms): 779 to 1,529 s each on 16 vCPUs (AMD EPYC, Intel Xeon).", "PBEsol single points without a core hole and with each, in VASP, from a semilocal warm-up, 4 runs (190 atoms): 150 to 387 s each on 16 vCPUs (AMD EPYC, Intel Xeon).", "PBEsol single point without a core hole, in VASP, from a semilocal warm-up (190 atoms): 63 s on 16 vCPUs (Intel Xeon)."]}